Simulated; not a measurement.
{"formula": "C2H2AgN7O4", "space_group": "P2_12_12_1", "property": "spin–orbit splittings at the band edges", "method": {"name": "r²SCAN with spin–orbit coupling", "program": "dft", "known_error": "In our tests on 11 semiconductors with no atom heavier than tellurium, r²SCAN's split-off energies were typically 5% under the measured ones (in Carrier and Wei, arXiv:cond-mat/0403409), while its gaps are usually too narrow, and its spin splittings have had only one test against measurement (Sakano et al., arXiv:1205.3005)."}, "notes": ["The bands, and so the gap, were made self-consistent with spin–orbit coupling, with no atom moved.", "The remaining notes are on the crystal's structure and ground state.", "r²SCAN+rVV10 puts Cu's and Ag's filled d levels too high, so such a compound's gap is typically 0.6 to 1.1 eV too narrow, and can close."], "structure": {"cell": {"a": 5.563, "b": 8.473, "c": 14.92}, "sites": [["Ag", "4a", 0.2555, 0.0961, 0.439], ["C", "4a", 0.2423, 0.1413, 0.1599], ["C", "4a", 0.2377, 0.7116, 0.6967], ["O", "4a", 0.0633, 0.4105, 0.6814], ["O", "4a", 0.1677, 0.7768, 0.1754], ["O", "4a", 0.2287, 0.488, 0.8607], ["O", "4a", 0.2325, 0.6365, 0.9806], ["N", "4a", 0.0117, 0.0434, 0.0319], ["N", "4a", 0.0142, 0.3053, 0.0789], ["N", "4a", 0.0439, 0.5356, 0.1561], ["N", "4a", 0.091, 0.1587, 0.0897], ["N", "4a", 0.1204, 0.3821, 0.1449], ["N", "4a", 0.1834, 0.4717, 0.4327], ["N", "4a", 0.2268, 0.6363, 0.1711], ["H", "4a", 0.1423, 0.6688, 0.7544], ["H", "4a", 0.1828, 0.9713, 0.6778]], "relaxed_in": "r²SCAN+rVV10", "starting_structure": "a measured one from the Crystallography Open Database"}, "values": {"r²SCAN_gap_without_the_coupling_eV": 2.9, "r²SCAN_gap_with_the_coupling_eV": 2.86, "valence_top_at": "Γ", "conduction_bottom_at": "Γ", "valence_spin_splitting_meV": 3, "valence_spin_splitting_coefficient_α_eV_Å": "under 0.05", "conduction_spin_splitting_meV": 0, "conduction_spin_splitting_coefficient_α_eV_Å": "under 0.05"}, "ground_state": {"method": "r²SCAN+rVV10", "program": "dft", "energy_above_hull_meV_per_atom": 803, "magnetic_order": "none"}, "notes_on_the_results": {"notes": ["Without the coupling, neither edge is a threefold level that lies clear of the other bands, so no split-off energy is given.", "Spins at the valence edge: the band's two branches lie 3.0 meV apart. The edge lies 0.070 Å⁻¹ from Γ, where time reversal makes them meet, and under 1 meV higher than the band there. Near Γ they have no splitting that is linear in k, or one with a coefficient under 0.05 eV Å. The fit gives about 0.047, which is too small to be resolved here.", "Spins at the conduction edge: the band's two branches lie within 1 meV of each other. Near Γ they have no splitting that is linear in k, or one with a coefficient under 0.05 eV Å. The fit gives about 0.007, which is too small to be resolved here."]}, "run_times": {"this_property": ["r²SCAN single point (64 atoms, 12 k-points): 31 s on 4 vCPUs (AMD EPYC).", "r²SCAN single point (64 atoms, 60 k-points): 26 s on 16 vCPUs (AMD EPYC).", "r²SCAN single point with band energies, 2 runs (64 atoms, 12 k-points): 11 s (bands at 4 k-points) and 32 s (bands at 36 k-points) on 16 vCPUs (AMD EPYC).", "r²SCAN+SOC single point with band energies (64 atoms, 12 k-points, with a search for the band edges over many further k-points): 4.6 min on 16 vCPUs (AMD EPYC).", "Together these used 94 vCPU-minutes."]}}